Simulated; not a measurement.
{"formula": "Li3CuS2", "space_group": "Ibam", "property": "relaxed structure and formation energy", "method": {"name": "r²SCAN", "program": "dft", "known_error": "On compounds other than oxides and halides in our tests, it missed measured formation enthalpies by 0.06 eV per atom and volumes by 1.6% on average. Its competing phases and elements may have used any of our builds. Put on one zero, their energies agreed within 0.13 meV per atom in nine of ten, but about one magnetic run in fifty ended in another state."}, "notes": ["A learned potential took the relaxation's first steps, and DFT finished it. No distortion of lower symmetry was looked for, except any that an order of spins or orbitals brings, so the crystal may be unstable against one.", "The hull is built from a list of measured and predicted phases of these elements, in the same method. Most of those were relaxed by a learned potential and then loosely by DFT, which in a few left the potential's cell as it was.", "In our tests the cohesive energies of 22 transition metals missed by 0.4 eV per atom on average, and a compound carries its elements' errors in proportion.", "A label such as Li1 counts that element's sites, in the structure's order.", "The formation energy is relative to bcc Li, fcc Cu and orthorhombic S₈.", "The relaxed crystal is itself among the listed phases, one from the Materials Project.", "r²SCAN puts Cu's and Ag's filled d levels too high, so such a compound's gap is typically 0.6 to 1.1 eV too narrow, and can close."], "values": {"formation_energy_eV_per_atom": -1.181, "energy_above_hull_meV_per_atom": 7, "cohesive_energy_eV_per_atom": 3.6, "band_gap_eV": 2.23, "gap_is_direct": false, "least_direct_gap_eV": 2.25, "density_g_per_cm3": 2.57, "volume_Å3_per_atom": 16.01, "magnetic_order": "none", "dimensions_of_bonding": 3, "is_polar": false, "nearest_neighbours_Å": {"Cu–S": 2.15, "Li–S": 2.44}, "neighbours": {"Li1": "4 S at 2.49 Å [LiS₄ tetrahedron, angles 106 to 117°]", "Li2": "4 S (2 at 2.44 and 2 at 2.47 Å) [LiS₄ tetrahedron, angles 104 to 124°]", "Cu": "2 S at 2.15 Å (180° apart)", "S": "1 Cu at 2.15 Å and 6 Li (2 at 2.44, 2 at 2.47 and 2 at 2.49 Å)"}, "shortest_distances_of_other_pairs_Å": {"Li–Li": 2.86, "Cu–Cu": 3.0, "Li–Cu": 3.04}, "lowest_mixture_of_other_formulas": [{"formula": "Li2S", "space_group": "Fm-3m", "share_of_atoms": 0.75, "formation_energy_eV_per_atom": -1.511, "structure_is_from": "the Materials Project"}, {"formula": "Cu3S2", "space_group": "P-42_1m", "share_of_atoms": 0.208, "formation_energy_eV_per_atom": -0.267, "structure_is_by_analogy": true}, {"formula": "Cu", "share_of_atoms": 0.042}], "energy_above_that_mixture_meV_per_atom": 7}, "structure": {"cell": {"a": 5.692, "b": 11.235, "c": 6.008}, "sites": [["Li", "4a", 0, 0, 0.25], ["Li", "8g", 0, 0.2642, 0.25], ["Cu", "4d", 0.5, 0, 0], ["S", "8j", 0.2283, 0.1331, 0]], "relaxed_in": "r²SCAN", "before_relaxation": {"source": "a calculated one from the Materials Project", "space_group": "Ibam", "cell": {"a": 5.69, "b": 11.199, "c": 5.99}, "sites": [["Li", "4a", 0, 0, 0.25], ["Li", "8g", 0, 0.2644, 0.25], ["Cu", "4d", 0.5, 0, 0], ["S", "8j", 0.2279, 0.1331, 0]]}}, "notes_on_the_results": {"notes": ["Through its 4 S, Li1 shares edges with 4 Li, and corners with 12 Li (Li–S–Li 104 to 170°). Through its 4 S, Li2 shares edges with 5 Li, and corners with 10 Li (Li–S–Li 104 to 170°). That count leaves out Cu.", "Another structure of this formula, one from the Materials Project in space group Ia-3, lies 12 meV per atom above the crystal.", "No moments survive from a start with parallel spins.", "The band gap is indirect, from the zone-boundary point k = (0, 1, 0) to Γ. The least direct gap lies at the zone-boundary point k = (0, 1, 0). Here k is in the reciprocal axes of the conventional cell."]}, "run_times": {"relaxation_and_ground_state": ["r²SCAN single point, 2 runs (12 atoms): 5 s (200 k-points) and 10 s (48 k-points, spin-polarised) on 4 vCPUs.", "r²SCAN relaxation (12 atoms, 48 k-points, 5 steps): 5 s on 4 vCPUs (AMD EPYC 9R45).", "r²SCAN single point with band energies, 2 runs (12 atoms, 48 k-points): 7 s (bands at 8 k-points) and 14 s (bands at 54 k-points) on 4 vCPUs (Intel Xeon).", "Together these used 2.7 vCPU-minutes."]}}